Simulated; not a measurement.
{"formula": "Ba6InSn2", "space_group": "Immm", "property": "electric field gradients and quadrupole couplings", "method": {"name": "r²SCAN", "program": "dft", "known_error": "In our tests on 74 crystals, none a known magnet or with a U, 83 quadrupole couplings lay typically 10% from the measured ones, but small ones can be far off, and in four salts with nearly degenerate d orbitals Fe's Mössbauer splittings were mostly 1.6 to 3 times too large."}, "notes": ["The gradients are for atoms at rest. Vzz is the tensor's principal value of largest size. A coupling is the size of eQVzz/h, for the isotope's tabulated quadrupole moment Q (Stone, IAEA, INDC(NDS)-0833, 2021). A site's number counts its element's sites in the structure's order.", "Spin–orbit coupling is left out, which can move the gradients at and beside In and Sn. In our tests it moved some heavy elements' by next to nothing, and Bi's in Bi₂Se₃ by over half.", "The gradients are those of the magnetic state, whose order, uneven filling of the orbitals or slight distortion can give a site a gradient or an asymmetry that the structure's symmetry forbids. Where it makes a site's atoms differ, the largest is given. An NQR line leaves out the hyperfine field of that order, which would split it."], "caution": "Some of these results are doubtful; see the notes after them.", "structure": {"cell": {"a": 11.58, "b": 11.662, "c": 12.479}, "sites": [["Ba", "8l", 0, 0.1937, 0.2504], ["Ba", "8m", 0.3088, 0, 0.3347], ["Ba", "8n", 0.2753, 0.1746, 0], ["In", "2a", 0, 0, 0], ["In", "2c", 0.5, 0.5, 0], ["Sn", "4g", 0, 0.3369, 0], ["Sn", "4j", 0.5, 0, 0.1187]], "relaxed_in": "r²SCAN", "starting_structure": "a calculated one from the Alexandria database"}, "values": {"sites": {"Ba1": {"Vzz_1e21_V_per_m2": 11.2, "asymmetry": 0.43, "isotope": "137Ba", "quadrupole_coupling_size_MHz": 63.8, "highest_NQR_line_MHz": 32.9}, "Ba2": {"Vzz_1e21_V_per_m2": -3.39, "asymmetry": 0.72, "isotope": "137Ba", "quadrupole_coupling_size_MHz": 19.3, "highest_NQR_line_MHz": 10.5}, "Ba3": {"Vzz_1e21_V_per_m2": -13.4, "asymmetry": 0.0, "isotope": "137Ba", "quadrupole_coupling_size_MHz": 76.4, "highest_NQR_line_MHz": 38.2}, "In1": {"Vzz_1e21_V_per_m2": 14.4, "asymmetry": 0.14, "Vzz_axis": "along b (towards a neighbouring Sn)", "isotope": "115In", "quadrupole_coupling_size_MHz": 268, "highest_NQR_line_MHz": 44.6}, "In2": {"Vzz_1e21_V_per_m2": 7.14, "asymmetry": 0.42, "Vzz_axis": "along c", "isotope": "115In", "quadrupole_coupling_size_MHz": 133, "highest_NQR_line_MHz": 21.9}, "Sn1": {"Vzz_1e21_V_per_m2": 25.2, "asymmetry": 0.05}, "Sn2": {"Vzz_1e21_V_per_m2": 14.8, "asymmetry": 0.41}}}, "ground_state": {"method": "r²SCAN", "program": "dft", "energy_above_hull_meV_per_atom": 94, "magnetic_order": "ferromagnetic"}, "notes_on_the_results": {"notes": ["At In1, a coarser mesh of k-points changes the gradient by 6%.", "At In2, a coarser mesh of k-points changes the gradient by 6%.", "By Löwdin's projections, In1's p orbital along the axis of Vzz holds 0.56 electrons, and the two across it 0.89 each on average; In2's p orbital along the axis of Vzz holds 0.71 electrons, and the two across it 0.92 each on average. These counts move charge from anions to cations, so they compare only between sites with like neighbours, and to about 0.03 electron. In our tests such counts followed large changes of a gradient, but not always those of about 10%.", "At Ba1, Ba2, Ba3, Sn1 and Sn2, a coarser mesh of k-points may change the gradient by up to a quarter, or by 0.04 × 10²¹ V/m² where it is small.", "The remaining notes are on the crystal's structure and ground state.", "DFT often gives a metal weak moments that the real one lacks, so this one's may not be real."]}, "run_times": {"this_property": ["r²SCAN single point with electric field gradients, 2 runs (18 atoms, spin-polarised): 2.0 min (108 k-points) and 3.1 min (256 k-points) on 16 vCPUs (Intel Xeon).", "r²SCAN single point (18 atoms, 108 k-points, spin-polarised): 2.9 min on 16 vCPUs (Intel Xeon).", "Together these used 2.1 vCPU-hours."]}}